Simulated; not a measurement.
{"compound": "Ti2(C4H10Se2)Cl8", "formula": "C4H10Cl8Se2Ti2", "g_per_mol": 595.4, "ligands_with_charges_guessed_from_their_bond_lengths": {"C4H10Se2": "CC[Se][Se]CC, bound by 2 Se to 2 metal atoms", "Cl": "[Cl-], bound 6 by 1 Cl, 2 by 1 Cl to 2 metal atoms"}, "crystal": "The start is a measured structure (at 238 K, Peggy J. McKarns et al., 1998, doi:10.1021/ic970945q; COD 4322635). As it's used here, it's in P3_121 and is made of molecules, with 3 C4H10Cl8Se2Ti2 in a primitive cell.", "method": "Plane-wave PAW DFT in VASP 6.6.1, at 520 eV, without spin–orbit coupling. rev-vdW-DF2 relaxed the crystal, with its cell and in its starting symmetry unless a mode at Γ proved clearly unstable, and the free molecule. r²SCAN-D4, r²SCAN+rVV10 and, in all but the dearest crystals, PBE0-D4 are single points on those structures. The compound is taken to stay this crystal and to evaporate whole: melting, other crystal forms, the loss of a ligand and decomposition weren't calculated, so a value doesn't show that it can be sublimed. Each molecule is in a cube that keeps it over 9 Å from its images, with a dipole correction. The crystal's k-mesh is 2×2×2 for its energies, in a primitive cell of 10.7×12.1×12.1 Å. PBE0's exact exchange is cut off at 7 Å in both phases. No larger or smaller molecule was tried in the vapour. Every method shares rev-vdW-DF2's harmonic vibrations. The crystal has no thermal expansion or disorder, which overstates the entropy of sublimation and the pressure. The gas is ideal, with one conformer and any mirror image. Above its melting point the real pressure is the liquid's, which is lower. The vibrations come from finite differences, of 0.015 Å in the gas and 0.015 Å in the crystal, in a cell of 78 atoms at one k-point, with Phonopy and no dipole–dipole correction. Imaginary modes count as real, and none as under 8 cm⁻¹. By our own approximation, each group that can turn has a weak further spring, so that its entropy tends to a free rotor's and doesn't grow without limit.", "known_errors": ["In a check against measurements, rev-vdW-DF2 met our marks for enthalpies and temperatures, but missed our mark for changes between like compounds. They're mostly halides, carbonyls, cyclopentadienyls and β-diketonates, with no amide or alkoxide. Some vibrations, single points and gases' shapes were redone after its first scores.", "On 69 measured crystals the enthalpy's mean error was 13% in rev-vdW-DF2, 13% in r²SCAN-D4, 19% in r²SCAN+rVV10 and 11% in PBE0-D4, with biases of +8%, +3%, +17% and +3%. Part of that is the measurements', as two of one compound differ by 13% on average, in the 39 that have several. In rev-vdW-DF2 the change between 92 like pairs was off by 14 kJ/mol (81% of its mean size), with the right sign in 40 of the 53 changes of 10 kJ/mol or more.", "On 29, the kelvins at which a measured pressure is reached were off by 8%, 12%, 8% and 12%, in that order of methods, and the pressures by a mean 1.0, 1.6, 1.0 and 1.7 powers of ten. For the 16 metal-organics, hypothetical packings included, log10 of the calculated pressure over the measured one averaged +1.2, +1.9, +0.1 and +2.4, and 9 M(acac)3's entropies of sublimation were 12 to 20% too high, which r²SCAN+rVV10's high enthalpies offset.", "Hypothetical packings were off by 24% in 25 enthalpies and 15% in 6 temperatures, in rev-vdW-DF2. The worst temperature, ZrBr4's, was off by -44%.", "A second DFT program, our DFT code, repeated 44 early crystals' static energies on the same structures. It differed by a mean 1.5% in r²SCAN+rVV10, but was always lower in rev-vdW-DF2: by 4 to 7% for compounds with carbon, and by up to 18% for halides.", "In small crystals, 680 eV (six tested) or finer grids (five) moved the static energies by 0.6% at most. Another 3 Å on the least vacuum and the mesh's least repeat (eleven) moved them by up to 0.3%, or 2% in SbI3. A larger cell for the vibrations moved six crystals' entropies by up to 1.6%, and their lowest optical modes by up to 7%, but in 39 whose first cell had forces of over 0.04 eV/Å it moved the entropy by up to 6%, and in 17 of those a low mode by 10 to 58%. ", "For a random 30 early molecules of over 35 atoms, a longer search of the gas's shapes, from another seed, gained at most 0.6 kJ/mol (0.3% of the static energy). "], "spin": {"net_unpaired_electrons": "0", "about": "No other spin of the crystal's own molecule was calculated."}, "sublimation": [{"change": "Ti2(C4H10Se2)Cl8, crystal → Ti2(C4H10Se2)Cl8, gas", "static_energy_kJ_per_mol": {"rev-vdW-DF2": 143.1, "r²SCAN-D4": 119.1, "r²SCAN+rVV10": 138.5, "PBE0-D4": 128.6, "range": "24.0 kJ/mol, 18% of their mean size"}, "enthalpy_at_298_K_kJ_per_mol": {"rev-vdW-DF2": 138.9, "r²SCAN-D4": 114.9, "r²SCAN+rVV10": 134.3, "PBE0-D4": 124.4, "range": "24.0 kJ/mol, 19% of their mean size"}, "entropy_at_298_K_and_1_bar_J_per_mol_K": 220, "zero_point_change_kJ_per_mol": -1.8}], "vapour_pressure_over_the_crystal": {"°C": [25, 175, 225, 275], "log10_Pa": {"r²SCAN-D4": [-3.6, 3.0, 4.3, 5.4], "r²SCAN+rVV10": [-7.0, 0.8, 2.3, 3.6], "PBE0-D4": [-5.3, 1.9, 3.4, 4.5]}, "K_at_which_it_is_133_Pa_(1_Torr)": {"rev-vdW-DF2": 509, "r²SCAN-D4": 419, "r²SCAN+rVV10": 491, "PBE0-D4": 454, "range": "90 K, 19% of their mean size"}}, "parts_of_the_first_static_energy_kJ_per_mol": {"parting_the_rigid_molecules_in_rev-vdW-DF2": 150.3, "their_relaxing_in_the_gas_in_rev-vdW-DF2": -7.2, "the_D4_term_of_r²SCAN-D4": 70.7, "the_D4_term_of_PBE0-D4": 128.2}, "in_rev-vdW-DF2": {"mean_bonds_Å": {"measured": {"Ti–Cl": 2.304, "Ti–Se": 2.796}, "relaxed_crystal": {"Ti–Cl": 2.327, "Ti–Se": 2.819}, "gas": {"Ti–Cl": 2.321, "Ti–Se": 2.878}}, "crystal": {"density_g_per_cm3": 2.192, "short_contacts_between_molecules_Å": {"Cl···Cl": 3.28, "Se···Cl": 3.4, "Cl···H": 2.82}, "lowest_optical_modes_at_Γ_cm-1": "12 12 22 22 25 29 33 33 36 39 39 45", "space_group": "P3_121", "hall_symbol": "P 31 2\"", "cell_Å_and_degrees": [12.083, 12.083, 10.701, 90.0, 90.0, 120.0], "fractional_sites": "Se 0.4283 0.0754 0.2492; Ti 0.6619 0.0932 0.1809; Cl 0.8438 0.0894 0.1783; Cl 0.7290 0.2988 0.1482; Cl 0.5815 0.0168 0.9934; Cl 0.6777 0.1324 0.4082; C 0.1653 0.9268 0.1591; C 0.2999 0.9609 0.1235; H 0.0998 0.8669 0.0847; H 0.1559 0.0124 0.1692; H 0.1349 0.8716 0.2467; H 0.3335 0.0184 0.0373; H 0.3131 0.8776 0.1135"}, "gas": {"Ti2(C4H10Se2)Cl8": {"search": "The learned potential OrbMol-v2 relaxed 24 shaken starts, with any groups turned, and no other isomer tried. DFT relaxed the shape that it has in the crystal's start, and the potential's lowest. They ended within 0.3 kJ/mol.", "ligand_atoms_at_bonding_distance": "Ti has 5 Cl and 1 Se (×2)", "dipole_D": 8.0, "symmetry_within_0.3_Å": {"symmetry_number": 2, "is_chiral": true}, "lowest_modes_cm-1": "21 42 49 54 66 76 80 92 92 95 100 101", "structure_Å": "Se 1.327 0.696 -1.442; Se 0.868 1.784 0.625; Ti -0.667 -1.376 -1.557; Ti -0.694 -0.161 2.063; Cl -2.073 -3.027 -1.205; Cl 1.013 -2.391 -2.616; Cl -1.566 -0.312 -3.291; Cl -1.605 1.721 2.837; Cl 0.991 -0.338 3.505; Cl -2.106 -1.694 2.759; Cl 0.545 -1.707 0.578; Cl -1.869 0.211 -0.085; C 1.618 3.367 -2.636; C 3.685 2.624 0.664; C 0.714 2.151 -2.656; C 2.708 1.716 1.384; H 1.242 4.114 -3.354; H 2.650 3.113 -2.919; H 1.635 3.839 -1.642; H 4.669 2.565 1.155; H 3.817 2.321 -0.386; H 3.357 3.674 0.685; H 0.702 1.643 -3.633; H -0.324 2.369 -2.374; H 2.536 2.015 2.429; H 3.004 0.658 1.378"}}}, "doubts": ["Some of these results are doubtful; see the notes after them."], "notes_on_the_results": {"doubts": ["One k-point may be too few for the crystal's vibrations (its gap is 2.0 eV, and their cell has forces of up to 0.08 eV/Å), so the entropy and its lowest modes are less sure."]}, "run_times": ["r²SCAN single point on a molecule, to choose its spin, in VASP (26 atoms): 80 s on 16 vCPUs (AMD EPYC).", "rev-vdW-DF2 relaxation of a crystal and its cell in VASP (78 atoms): 2,427 s on 16 vCPUs (AMD EPYC).", "rev-vdW-DF2 force constants of a crystal by finite differences in VASP (78 atoms): 2,896 s on 16 vCPUs (Intel Xeon).", "phonons and free energies from the force constants, in Phonopy (78 atoms): 4 s on 4 vCPUs (AMD EPYC).", "single points on a crystal, up to r²SCAN+rVV10, in VASP (78 atoms): 926 s on 16 vCPUs (Intel Xeon).", "single points on a crystal, up to PBE0, in VASP (78 atoms): 7,685 s on 32 vCPUs (AMD EPYC).", "rev-vdW-DF2 single point on a molecule in its crystal's shape, in VASP (26 atoms): 127 s on 16 vCPUs (AMD EPYC).", "a search of a molecule's shapes, with the learned potential OrbMol-v2 (26 atoms): 38 s on 8 vCPUs (Intel Xeon).", "rev-vdW-DF2 relaxation of a molecule in VASP, 2 runs (26 atoms): 805 to 1,255 s each on 16 vCPUs (Intel Xeon).", "rev-vdW-DF2 force constants of a molecule by finite differences in VASP, 2 runs (26 atoms): 1,810 to 3,245 s each on 16 vCPUs (AMD EPYC).", "single points on a molecule, up to r²SCAN+rVV10, in VASP (26 atoms): 401 s on 16 vCPUs (AMD EPYC).", "single points on a molecule, up to PBE0, in VASP (26 atoms): 154 s on 16 vCPUs (AMD EPYC)."]}